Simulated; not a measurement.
{"what": "The passage of one Sc atom through monolayer 1T-PtSe₂ with no defect.", "series": ["Metals through monolayer 1T-PtSe₂ with no defect (the metal changes)", "Sc through openings in monolayer 1T-PtSe₂ (the opening changes)", "Sc through sheets with no defect (the sheet changes)"], "method": "Plane-wave PAW DFT in our DFT code, with a smooth cutoff about 570 eV, Gaussian smearing of 0.01 eV, a dipole correction and a search for lower electronic states at each minimum and top. Structures, and every value that names no other method, are from r²SCAN+rVV10 on Γ alone, at its own lattice constant. The values of HSE06+rVV10, rev-vdW-DF2, RPBE are single points at those structures, and not their own minima or saddles. HSE06's rVV10 has our DFT code's own fitted damping. RPBE has no dispersion. Each value under energies includes the change that r²SCAN+rVV10 gave on a Γ-centred 3×3 k-mesh. The periodic cell is neutral, with one guest, and the sheet free-standing, with no substrate, metal film or field. Energies are static, with no zero-point or thermal terms, and with collinear spin and no spin–orbit coupling.", "search": "The learned potential PET-MAD-S 1.6 proposed the structures: it dropped the atom on up to ten spots of each face (or of one, where they're alike) and put it at 16 random places in the sheet, all within 2.4 Å of the cell's middle, and relaxed 10 ways through, of which 3 had their minima relaxed in DFT. The minima and tops given here were then relaxed in r²SCAN+rVV10, with every atom free and the cell fixed, the tops by a climbing elastic band. The atom was also dropped on any of the usual sites that those lacked in r²SCAN+rVV10 itself. The path is the lowest over all those hops, which may be joined through copies by symmetry. Hops that looked far lower than the highest weren't climbed. No search was made for a path on which one of the sheet's atoms goes on in the guest's place, so a lower route may exist.", "lab_check": "The barriers are unchecked, as we found no measured one for a metal's passage through a known opening. Against related measurements, mostly on supported sheets or bulk crystals, r²SCAN+rVV10 missed two of our marks. Taking a top under the free atom's energy plus 0.3 eV as passable, it gave 4 of 5 reported outcomes (3 of them inferred with DFT's help), but not the only one that was blocked, Au at bilayer silica. For K on graphene it gave a binding 46% (0.46 eV) stronger, and a height just over 7% lower, than those on graphite, against marks of 25% and 7%. It met our marks on 6 bond lengths in graphene's holes (1.2% off on average; 4 are EXAFS fits of N-doped carbon powders) and on adatoms' sites and magnetism (5 of 6 right, but not Co's site).", "known_errors": "The search can miss a lower path or minimum. A second one, with other random starts and twice the effort, moved 5 of 58 random cases' barriers by over 0.1 eV: one down by 0.4 eV (53%), and four up by 8 to 14%. Another learned potential led DFT to a barrier over 0.1 eV lower in 2 of 27 (by 4 to 5%), and to such a deeper minimum in 1 of 28 (by 7% of its binding). Cells about twice as large moved 10 barriers by 0.05 eV on average (1.5% of their mean, but 45% of the smallest), and their binding energies by up to 7%, though the cases that depend most on the k-mesh weren't among them. In 4 cases VASP, on the same structures, differed by up to 0.02 eV in the barrier (at most 8%) and up to 0.13 eV in the binding energy (29% of that one).", "definitions": "A minimum counts if the guest has pulled none of the sheet's atoms from its place, or else only where no other was found. A landing is the lowest such one that an atom dropped from that side relaxed into, which can lie within the sheet, or at which the proposed paths stopped at over 1.8 Å from the middle on that side, if the way from there has the same top. A barrier is the path's top over that landing, so it leaves out the energy to get away again afterwards. The binding energy is the free atom's and the empty sheet's, less that of the deepest minimum that counts, which needn't lie on the path. A height is over the sheet's middle plane, as that lies about the atom. The solid metal is hcp Sc.", "doubts": ["Some of these results are doubtful; see the notes after them."], "empty_sheet": {"cell": "Pt16Se32", "unstrained_lattice_constant_A": 3.684, "faces_are_alike": true, "widest_straight_channel_radius_to_the_nuclei_A": 1.22, "cell_moment_muB": {"r²SCAN+rVV10": 0.0, "HSE06+rVV10": 0.0, "rev-vdW-DF2": 0.0, "RPBE": 0.0}, "highest_filled_and_lowest_empty_level_from_the_upper_vacuum_eV": {"r²SCAN+rVV10": [-5.87, -4.3], "HSE06+rVV10": [-6.06, -4.14]}}, "free_atom_moment_muB": {"r²SCAN+rVV10": 1.0, "HSE06+rVV10": 1.0, "rev-vdW-DF2": 1.0, "RPBE": 1.0}, "outcome": "A trap lies on the path, out of which the atom has to climb about 1.5 eV in r²SCAN+rVV10, more than the barrier from above. In its deepest minimum the guest has taken the site of one Pt, which it has pushed 1.8 Å away. That minimum still counts, as that atom keeps at least half of its bonds.", "energies": {"barrier_from_above_eV": {"r²SCAN+rVV10": 0.3, "HSE06+rVV10": 0.4, "rev-vdW-DF2": 0.2, "RPBE": 0.24}, "binding_energy_eV": {"r²SCAN+rVV10": 5.81, "HSE06+rVV10": 5.46, "rev-vdW-DF2": 5.6, "RPBE": 5.1}, "top_over_the_free_atom_eV": {"r²SCAN+rVV10": -4.15, "HSE06+rVV10": -3.87, "rev-vdW-DF2": -4.03, "RPBE": -3.3}, "top_over_the_deepest_minimum_eV": {"r²SCAN+rVV10": 1.65, "HSE06+rVV10": 1.59, "rev-vdW-DF2": 1.56, "RPBE": 1.79}, "deepest_minimum_over_the_solid_metal_eV": {"r²SCAN+rVV10": -1.61}, "top_over_the_solid_metal_eV": {"r²SCAN+rVV10": 0.04}}, "agreement": {"barrier_from_above": "The 4 functionals span 0.20 eV (67% of r²SCAN+rVV10's value), and agree on the sign.", "binding_energy": "The 4 functionals span 0.71 eV (12% of r²SCAN+rVV10's value), and agree on the sign.", "top_over_the_free_atom": "The 4 functionals span 0.85 eV (20% of r²SCAN+rVV10's value), and agree on the sign."}, "landing_from_above": {"height_A": 1.43, "nearest_neighbours_A": {"Se": [2.53, 2.54, 2.6, 2.71], "Pt": [2.62, 2.73, 2.87]}, "guest_hirshfeld_moment_muB": 0.03, "guest_bader_charge_e": 1.68, "sheet_bonds_opened": ["Pt–Se from 2.51 to 3.64 Å", "Pt–Se from 2.51 to 3.24 Å"], "largest_move_of_a_sheet_atom_A": 1.0, "cell_moment_muB": {"r²SCAN+rVV10": 1.0, "HSE06+rVV10": 1.0, "rev-vdW-DF2": 1.0, "RPBE": 1.0}, "highest_filled_and_lowest_empty_level_from_the_upper_vacuum_eV": {"r²SCAN+rVV10": [-4.99, -4.55], "HSE06+rVV10": [-5.3, -4.39]}}, "deepest_minimum": {"height_A": 0.64, "nearest_neighbours_A": {"Pt": [2.45], "Se": [2.58, 2.59, 2.62, 2.96]}, "guest_hirshfeld_moment_muB": 0.01, "guest_bader_charge_e": 1.76, "sheet_bonds_opened": ["Pt–Se from 2.51 to 4.25 Å", "Pt–Se from 2.51 to 3.87 Å", "Pt–Se from 2.51 to 4.27 Å"], "largest_move_of_a_sheet_atom_A": 1.75, "cell_moment_muB": {"r²SCAN+rVV10": 1.0, "HSE06+rVV10": 1.0, "rev-vdW-DF2": 1.0, "RPBE": 1.0}, "highest_filled_and_lowest_empty_level_from_the_upper_vacuum_eV": {"r²SCAN+rVV10": [-5.36, -4.9], "HSE06+rVV10": [-5.63, -4.73]}}, "top_of_the_path": {"height_A": 1.33, "nearest_neighbours_A": {"Se": [2.52, 2.53, 2.65, 2.66], "Pt": [2.55, 2.73, 2.93]}, "guest_hirshfeld_moment_muB": 0.04, "guest_bader_charge_e": 1.67, "sheet_bonds_opened": ["Pt–Se from 2.51 to 3.90 Å"], "largest_move_of_a_sheet_atom_A": 1.05, "cell_moment_muB": {"r²SCAN+rVV10": 1.0, "HSE06+rVV10": 1.0, "rev-vdW-DF2": 1.0, "RPBE": 1.0}, "about_the_moments": "On the finer k-mesh r²SCAN+rVV10 gives the cell 0.33 μB, so these moments, and the splitting of any levels, come partly from the coarser one.", "highest_filled_and_lowest_empty_level_from_the_upper_vacuum_eV": {"r²SCAN+rVV10": [-4.68, -4.48], "HSE06+rVV10": [-4.82, -4.31]}, "energy_of_bending_the_sheet_alone_eV": 3.09}, "path": {"about": "From above to below, in r²SCAN+rVV10, without the finer mesh. Energies count from the landing from above, and the images' include the smearing's entropy.", "steps": [{"minimum_eV": 0.0, "height_A": 1.43, "nearest_neighbours_A": {"Se": [2.53, 2.54, 2.6, 2.71], "Pt": [2.62, 2.73, 2.87]}}, {"hop": "climbed", "top_eV": 0.19, "images_height_A": [1.43, 1.33, 1.22, 1.16, 0.64], "images_eV": [0.02, 0.19, -0.25, -0.86, -1.27], "images_cell_moment_muB": [1.0, 1.0, 1.0, 1.0, 1.0]}, {"minimum_eV": -1.27, "height_A": 0.64, "nearest_neighbours_A": {"Pt": [2.45], "Se": [2.58, 2.59, 2.62, 2.96]}}, {"hop": "climbed", "top_eV": -0.07, "images_height_A": [0.64, 0.41, 0.47, 0.56, 0.14, -0.19, -0.52, -0.32, -0.64], "images_eV": [-1.27, -0.69, -0.61, -0.4, -0.56, -0.07, -0.3, -0.7, -1.27], "images_cell_moment_muB": [1.0, 1.0, 1.0, 1.0, 1.0, 1.0, 1.0, 1.0, 1.0], "its_dips_relaxed": [{"minimum_eV": -0.59, "height_A": 0.22, "nearest_neighbours_A": {"Se": [2.55, 2.55, 2.7, 2.72, 2.78], "Pt": [2.62, 3.16]}}]}, {"minimum_eV": -1.27, "height_A": -0.64, "nearest_neighbours_A": {"Pt": [2.45], "Se": [2.58, 2.59, 2.62, 2.96]}}, {"hop": "a copy of another by symmetry", "top_eV": 0.19, "images_height_A": [-0.64, -1.16, -1.22, -1.33, -1.43], "images_eV": [-1.27, -0.86, -0.25, 0.19, 0.02], "images_cell_moment_muB": [1.0, 1.0, 1.0, 1.0, 1.0]}, {"minimum_eV": 0.0, "height_A": -1.43, "nearest_neighbours_A": {"Se": [2.53, 2.54, 2.6, 2.71], "Pt": [2.62, 2.73, 2.87]}}], "higher_paths_tops_eV": [0.42, 0.8]}, "structures": {"about": "Cartesian positions in Å, from r²SCAN+rVV10, of the guest and of 24 of the sheet's atoms about its way.", "cell": [[14.737, 0.0, 0.0], [-7.368, 12.763, 0.0], [0.0, 0.0, 17.0]], "empty": ["Pt -0.92 1.60 0.00", "Se 0.92 0.53 1.33", "Se -0.92 -0.53 -1.33", "Pt -2.76 4.79 0.00", "Se -0.92 3.72 1.33", "Se -2.76 2.66 -1.33", "Pt 0.92 -1.60 0.00", "Se 2.76 -2.66 1.33", "Se 0.92 -3.72 -1.33", "Pt 2.76 1.60 0.00", "Se 4.61 0.53 1.33", "Se 2.76 -0.53 -1.32", "Pt 0.92 4.79 0.00", "Se 2.76 3.72 1.33", "Se 0.92 2.66 -1.33", "Pt 4.61 -1.60 0.00", "Se -4.61 -2.66 1.32", "Pt -4.61 1.60 0.00", "Se -2.76 0.53 1.33", "Se -4.61 -0.53 -1.33", "Pt -0.92 -4.79 0.00", "Pt -2.76 -1.60 0.00", "Se -0.92 -2.66 1.33", "Se -2.76 -3.72 -1.33"], "landing_from_above": ["Sc -1.04 -0.35 1.66", "Pt -0.75 1.67 0.02", "Se 1.25 0.67 1.34", "Se -1.01 -0.57 -1.04", "Pt -2.74 4.76 0.02", "Se -0.81 3.76 1.28", "Se -2.70 2.53 -1.13", "Pt 1.02 -1.55 0.07", "Se 2.84 -2.63 1.30", "Se 0.89 -3.64 -1.20", "Pt 2.91 1.68 -0.22", "Se 4.68 0.57 1.17", "Se 2.88 -0.47 -1.50", "Pt 0.97 4.80 -0.12", "Se 2.84 3.76 1.15", "Se 1.20 2.83 -1.64", "Pt 4.62 -1.58 -0.11", "Se -4.84 -2.79 1.44", "Pt -4.65 1.56 0.14", "Se -3.50 0.21 1.92", "Se -4.60 -0.56 -1.21", "Pt -0.93 -4.77 0.09", "Pt -2.97 -1.70 0.28", "Se -1.33 -2.94 1.80", "Se -2.76 -3.66 -1.23"], "deepest_minimum": ["Sc -0.93 1.47 0.69", "Pt -0.91 1.86 -1.73", "Se 1.23 0.40 1.64", "Se -0.92 -0.63 -1.40", "Pt -2.78 4.76 0.00", "Se -0.92 3.95 1.52", "Se -3.13 2.75 -1.56", "Pt 0.93 -1.57 0.07", "Se 2.77 -2.69 1.37", "Se 0.91 -3.67 -1.29", "Pt 2.82 1.59 0.06", "Se 4.63 0.50 1.41", "Se 2.77 -0.53 -1.26", "Pt 0.94 4.76 0.00", "Se 2.79 3.73 1.35", "Se 1.30 2.76 -1.57", "Pt 4.61 -1.62 0.06", "Se -4.61 -2.69 1.38", "Pt -4.67 1.58 0.07", "Se -3.07 0.39 1.65", "Se -4.62 -0.54 -1.25", "Pt -0.92 -4.77 0.02", "Pt -2.77 -1.57 0.08", "Se -0.92 -2.65 1.38", "Se -2.75 -3.67 -1.29"], "top_of_the_path": ["Sc -0.75 -0.09 1.48", "Pt -1.12 1.78 -0.22", "Se 1.72 0.20 1.93", "Se -0.88 -0.53 -1.13", "Pt -2.82 4.83 -0.12", "Se -1.03 3.75 1.22", "Se -3.07 2.83 -1.62", "Pt 1.11 -1.66 0.24", "Se 2.96 -2.79 1.44", "Se 0.92 -3.62 -1.27", "Pt 2.86 1.56 0.15", "Se 4.80 0.50 1.35", "Se 2.81 -0.54 -1.21", "Pt 0.92 4.75 -0.01", "Se 2.79 3.75 1.36", "Se 0.95 2.52 -1.15", "Pt 4.67 -1.63 0.02", "Se -4.69 -2.71 1.38", "Pt -4.71 1.65 -0.14", "Se -3.20 0.52 1.52", "Se -4.60 -0.54 -1.37", "Pt -0.93 -4.75 0.00", "Pt -2.86 -1.60 0.12", "Se -0.93 -2.73 1.58", "Se -2.77 -3.65 -1.27"]}, "notes_on_the_results": {"doubts": ["The finer k-mesh moved r²SCAN+rVV10's barrier from 0.19 to 0.30 eV, so it probably depends on the cell's size too."]}, "run_times": ["relaxation with r²SCAN+rVV10 in our DFT code (3 atoms): 9 s on 8 vCPUs (AMD EPYC).", "starting structures, relaxed by the learned potential PET-MAD-S 1.6 (48 atoms): 30 s on 4 vCPUs (AMD EPYC).", "r²SCAN+rVV10 relaxations in our DFT code, with searches for lower electronic states, 13 runs (48 to 49 atoms): 60 to 356 s each on 16 vCPUs (AMD EPYC, Intel Xeon).", "a search for resting places and paths, by the learned potential PET-MAD-S 1.6 (49 atoms): 410 s on 8 vCPUs (Intel Xeon).", "r²SCAN+rVV10 climbing elastic band in our DFT code, with a search for lower electronic states at its top, 7 runs (49 atoms): 690 to 1,922 s each on 16 vCPUs (AMD EPYC, Intel Xeon).", "single points in our DFT code, with searches for lower electronic states, by r²SCAN+rVV10, rev-vdW-DF2, RPBE, 5 runs (1 to 49 atoms): 60 to 564 s each on 16 vCPUs (AMD EPYC).", "HSE06+rVV10 single point in our DFT code, started from r²SCAN+rVV10's, with searches for lower electronic states, 4 runs (1 to 49 atoms): 14 to 29 s each on one H200.", "single points in our DFT code, with searches for lower electronic states, by r²SCAN+rVV10 (48 atoms): 191 s on 16 vCPUs (AMD EPYC).", "HSE06+rVV10 single point in our DFT code, started from r²SCAN+rVV10's, with searches for lower electronic states (48 atoms): 31 s on one H100.", "r²SCAN+rVV10 relaxation of the solid metal in our DFT code (2 atoms): 51 s on 8 vCPUs (AMD EPYC)."]}